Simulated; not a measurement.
{"material": "amorphous Zr₆₁Hf₃₉ oxide", "nominal_atomic_percent": {"Hf": 13.0, "O": 66.67, "Zr": 20.33}, "how_its_cells_were_made": "The learned potential PET-MAD-S 1.6 cooled 6 melts of about 100 atoms (starting temperature 4300 to 4400 K) at 94 to 96 K/ps, with its pressure corrected to DFT's, to 45% of their starting temperature, and then to 300 K in a few ps. VASP, in r²SCAN+rVV10 without spin, then relaxed each glass's atoms and volume at 0 K. Springs kept the hot anions from pairing. So fast a quench leaves more disorder than a real glass has, and the composition may really crystallise or unmix.", "cell": "Number 3 of 6. One cell's values scatter about the glass's.", "atoms_in_the_cell": {"Hf": 13, "O": 68, "Zr": 21}, "structure": {"method": "A learned potential's quench, last relaxed in r²SCAN+rVV10 by our DFT code.", "cubic_cell_side_angstrom": 10.727, "positions_angstrom": {"Hf": [[9.56, 4.42, 3.25], [8.98, 4.24, 8.83], [5.52, 2.89, 4.33], [5.36, 2.98, 7.95], [8.88, 1.13, 3.6], [3.45, 2.68, 0.93], [2.28, 8.23, 5.9], [2.47, 4.57, 8.27], [1.88, 3.2, 3.72], [9.28, 6.55, 0.6], [6.84, 2.64, 1.01], [5.98, 5.71, 9.83], [5.27, 0.57, 10.0]], "O": [[1.24, 9.58, 1.74], [3.92, 0.42, 8.44], [5.22, 2.52, 2.3], [1.04, 7.14, 4.7], [8.28, 2.72, 10.28], [6.32, 9.43, 7.35], [8.31, 8.37, 0.66], [0.34, 3.47, 2.07], [2.38, 1.69, 2.44], [6.65, 9.71, 4.89], [4.22, 7.48, 5.27], [1.33, 1.87, 5.19], [6.55, 6.48, 6.32], [9.2, 5.8, 4.79], [0.02, 7.89, 0.11], [6.17, 4.56, 0.84], [0.63, 4.56, 4.5], [8.0, 6.21, 9.72], [6.86, 0.64, 0.49], [4.52, 5.0, 8.37], [5.12, 2.63, 10.18], [3.66, 0.62, 0.5], [4.85, 9.62, 2.33], [10.28, 0.85, 2.19], [5.82, 7.0, 0.83], [5.78, 7.34, 8.68], [3.39, 2.87, 7.54], [8.7, 3.39, 6.93], [0.04, 5.97, 2.1], [2.41, 6.83, 1.38], [0.54, 7.65, 7.21], [2.72, 3.92, 10.25], [9.3, 10.37, 4.89], [2.56, 5.58, 6.44], [9.92, 8.28, 2.92], [5.84, 3.95, 6.17], [3.57, 2.98, 4.82], [7.26, 4.27, 3.96], [9.65, 2.69, 4.59], [6.62, 7.73, 3.21], [1.2, 9.89, 5.9], [5.5, 9.35, 10.16], [1.61, 5.99, 9.48], [5.27, 1.54, 6.27], [4.92, 5.12, 3.99], [0.52, 9.85, 8.68], [2.71, 8.82, 3.73], [0.53, 4.2, 7.39], [10.17, 4.73, 10.52], [2.78, 9.25, 9.77], [6.9, 4.25, 8.64], [10.06, 2.34, 8.82], [3.02, 7.72, 7.78], [6.66, 1.25, 8.4], [1.43, 1.27, 7.57], [7.07, 1.54, 4.51], [8.27, 5.69, 2.11], [8.78, 8.21, 6.09], [2.83, 4.21, 2.11], [8.06, 10.08, 2.55], [9.05, 5.89, 7.41], [3.81, 9.75, 6.3], [3.84, 0.38, 4.21], [8.5, 2.75, 2.14], [9.73, 0.33, 10.59], [9.08, 0.75, 7.05], [1.39, 1.8, 10.7], [8.69, 9.34, 8.49]], "Zr": [[4.49, 8.95, 8.26], [8.62, 0.86, 9.07], [0.14, 5.87, 6.06], [7.65, 7.74, 7.83], [8.31, 8.63, 4.12], [10.25, 2.29, 0.62], [1.52, 5.2, 0.77], [2.94, 10.52, 2.38], [4.55, 5.67, 5.94], [6.96, 0.39, 6.31], [9.88, 9.68, 1.34], [1.23, 7.7, 2.72], [1.35, 7.99, 9.2], [10.59, 2.37, 6.62], [3.07, 1.13, 6.13], [4.79, 9.23, 4.37], [7.74, 4.9, 5.95], [1.95, 0.42, 9.33], [10.18, 9.58, 6.8], [6.44, 8.94, 1.23], [6.26, 5.79, 2.56]]}}, "density": {"method": "The volume that VASP's r²SCAN+rVV10 gave after the learned potential's quench.", "known_error": "It was 4% from the measured density (root mean square) in 45 oxide glasses and dense films.", "g_per_cm3": 7.16}, "thermal_conductivity": {"method": "Calculated by the harmonic theory of Allen and Feldman, in r²SCAN+rVV10 without spin, by our plane-wave PAW DFT code. That relaxed the cell's atoms again at its volume, to 0.003 eV/Å, and found its force constants by perturbation theory, at 500 eV and Γ. They were interpolated to 4×4×4 wavevectors, with the long-ranged forces of the Born charges. A mode's diffusivity sums its couplings to the others by the heat flux, and we gave that sum's delta function a Gaussian's standard deviation of 1.1 meV, which is four spacings of the lower half of the modes. The modes have Bose–Einstein statistics, and the structure is frozen at every temperature. Anharmonicity, the long free paths of sound waves, any electrons' heat and a film's interfaces are left out.", "known_error": "It usually reads low, and it failed its check on films. For about 55 bulk oxide glasses at room temperature, it gave a median 0.8 of the measured value, and 0.65 to 1.1 for eight in ten. About a quarter of those were measured as diffusivities, which we multiplied by our own heat capacities. For 19 oxide and nitride films the median was 0.8 too, but that range was 0.5 to 1.6, and it predicted the changes between one laboratory's films no better than assuming none. In–Zn and In–Ga–Zn oxides read 0.45 to 0.75, and no oxide of Hf or Zr could be checked. Other temperatures are nearly unchecked, and the cold values can be much lower still, as Si₃N₄'s was at 100 K.", "at_300_k_w_per_m_k": 0.98, "along_x_y_and_z_at_300_k_w_per_m_k": [0.975, 0.967, 0.998], "by_temperature_w_per_m_k": {"100 K": 0.461, "150 K": 0.659, "200 K": 0.805, "250 K": 0.908, "300 K": 0.98, "400 K": 1.07, "500 K": 1.12, "600 K": 1.15}}, "dielectric_response": {"method": "Perturbation theory in r²SCAN+rVV10 by our DFT code, on a shifted 2×2×2 mesh, with the ions' part from the harmonic modes at Γ. One soft mode can dominate that part in a cell.", "known_error": "These weren't themselves checked against measurements. In 356 oxide cells both constants were a median 2% above those of a method in VASP, whose static constant erred by about 25% against measured oxides. That one was 1.6 to 1.8 times too high for five of nine films with much La or Zr, and only 0.4 to 0.6 of the four highest measured constants, those of Nb₂O₅, SrTa₂O₆, LaLuO₃ and a bismuth borate.", "electronic_dielectric_constant": 4.71, "static_dielectric_constant": 23.0, "mean_born_charges_e": {"Hf": 5.12, "O": -2.57, "Zr": 5.15}}, "run_times": ["r²SCAN+rVV10 relaxation, perturbation theory with a field and Allen–Feldman sums in our DFT code (102 atoms): 669 s on 16 vCPUs (AMD EPYC)."]}